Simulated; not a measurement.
{"property": "capture of carriers at a defect's level", "host": "α-quartz SiO₂", "formula": "SiO2", "space_group": "P3_221", "defect": "C on a site of O next to an interstitial Cu", "symbol": "C_O–Cu_i", "level": "(+1/0)", "series": ["Capture at the levels of C_O–Cu_i in α-quartz SiO₂", "Capture at the (+1/0) level of C_O in α-quartz SiO₂, alone and with a neighbouring defect", "Capture at the (+1/0) level of Cu_i in α-quartz SiO₂, alone and with a neighbouring defect"], "method": "Every value is calculated by DFT, and not measured, in our plane-wave PAW DFT code. Each is under its method's name: the screened hybrid HSE06; DD-r²SCAN, which is r²SCAN with a share of 1/ε∞ = 0.417 of unscreened exact exchange; the middle-range hybrid HISS; or plain r²SCAN, whose gap is too narrow. The cell has 144 sites, on r²SCAN's lattice, with one mean-value k-point and smooth cutoffs centred on 510 eV (HSE06 and HISS) and 540 eV (DD-r²SCAN and r²SCAN). Each charge's start came from a search of many sites, shapes and spins in r²SCAN and HSE06, on an earlier build. HSE06 relaxed those starts. To find two states that a downhill path joins, one charge's structure is then given the other charge and relaxed. Each method relaxed both states at those spins, and followed each along the line through the minima, with closed shells kept unpolarised. Lower electronic states were searched for at both minima's structures, and not at the other points. The points take a looser SCF tolerance than the default, which moved a test's energy by under 0.2 meV. Where the carrier leaves its orbital on the defect, the difference of the two curves is extended as a straight line. Levels have Kumagai and Oba's correction (Phys. Rev. B 89, 195205), and count from that method's own band edges. The ions beyond the cell are added, as a second vibration that a point charge displaces, to the relaxation energies, Huang–Rhys factors, light, barriers and cross-sections. Cross-sections follow Alkauskas, Yan and Van de Walle (Phys. Rev. B 90, 075202), on each method's anharmonic curves. All take HSE06's electron–phonon coupling with the bands within 26 meV of the edge, uncorrected for the cell's charge, and a point charge's Sommerfeld factor at HSE06's harmonic mean mass. That analysis is by our own code. There is no spin–orbit coupling, dispersion term, vibrational entropy or narrowing of the gap by vibrations.", "lab_check": {"result": "This kind missed most of the marks that were set before it was compared with measurements. Only its levels passed. The figures are HSE06's, mostly for Si, Ge and GaN, and no gate oxide or silicon nitride was checked.", "levels": "Passed in HSE06 and DD-r²SCAN, and missed in the other two. 55 of 57 were found, and missed by 0.13 eV on average (10% of the gap), and by up to 0.67. DD-r²SCAN's missed by 0.13, HISS's by 0.18 and r²SCAN's by 0.28. Differences within a host missed by 0.14 eV, which is 90% of their mean size, though those over 0.2 eV had the right sign in 93% of pairs. The only three in oxides (Ga₂O₃ and ZnO) were all about 0.4 eV too shallow (34 to 71% of their depth). HSE06's gaps of GaN and AlN are 8% too narrow, and the other hybrids' 5 to 16% too wide. Oxides' gaps may be further off.", "relaxation_energies": "Missed. 20 were too large by 0.17 eV on average (53% of the measured mean), as an offset and not a factor, and the other hybrids' were larger still. In GaN about 0.07 eV of that comes from how the measured ones are defined. Changes within a host were good to 28%, and those over 0.1 eV had the right sign in 96% of pairs. Ten phonon energies were 37% too low, largely as they leave out the ions beyond the cell.", "light": "Missed. All 16 energies were too low, by 0.45 eV on average (17%; DD-r²SCAN's missed by 12% and HISS's by 11%) and by up to 1.3 in ZnO, though changes over 0.2 eV within a host all had the right sign. Ten widths in GaN were within 11% on average, but their order was unreliable.", "cross_sections": "Missed badly. 30 of 44 got a value. The 16 that release under three times their relaxation energy were off by a median factor of 10, and by up to 10⁵. The other 14 were off by a median factor of about 6,000, and by up to 10¹⁰ or more, nearly all too low, as were all 7 at attractive centres.", "barriers": "Missed. The cross-sections' own had a value for only 11, which missed by 0.02 eV on average, or as much as their size. Of the 16 classical barriers on the curves, 8 were under 0.1 eV, and the rest were 0.12 to 2.3 eV. So a high barrier or a small cross-section here doesn't show that the real capture is slow."}, "known_error": "A random sample, of 69 levels of 25 defects, was repeated in HSE06 in a cell about twice as large, at one k-point. In gaps over 2 eV the levels moved by 0.3% of the gap on average, the relaxation energies by 1.5% of their mean and the barriers by 5% of theirs. In narrower gaps those were 1.3%, 7% and 27%, the last mostly in a few cases. Cross-sections typically moved under twofold, but at worst by over 10⁵ (in Ge). By the later, fuller set of those repeats, about one in nine distances between the minima, and one in seven Huang–Rhys factors, moved by 10% or more. Searching 26 crossings in all coordinates changed their barriers by about 20% of their mean, and lowered 5 by over 0.1 eV. In a small cell, VASP's HSE06 repeated 172 sums of the two relaxation energies to 0.3% of their mean in the wider gaps, and to 0.5% in the narrower. In one more it ended in another electronic state, and was 55% higher. A barrier that rests on an extended curve is rough. Searching 61 defects again, with three times the random moves, found a lower state at 7 of their 183 stable charges (4%).", "definitions": "Q is the mass-weighted distance along the straight line from the higher charge's minimum (x = 0) to the lower's (x = 1). A charge's relaxation energy is its energy at the other's structure above its own minimum. Its phonon energy is from the cell's curvature along Q about that minimum, and its Huang–Rhys factor counts the phonons in its relaxation. A barrier on the curves is the least classical energy at which the two states meet, with the carrier at its band's edge. Tunnelling or a crossing off the line can make a real activation energy far lower, and a repulsive centre's field adds to it. Marcus's is (released − λ)²/4λ, for the mean relaxation energy λ, where the two are within twofold. A capture is inverted if it releases more than the final charge's relaxation energy. Light's energies are vertical ones, between the level and that band's edge. They're given where they lie in the gap and both charges keep the carrier on the defect, and don't show that it glows. A width is at half height, for a Gaussian. It takes one vibration along the line for all those in the cell, and so is narrower than they would give wherever soft and stiff ones both take part. A cross-section is for direct capture by many phonons alone, into one final structure, and is the coefficient over √(3kT/m), with the density-of-states mass. It leaves out capture through excited or hydrogen-like states, other vibrations, Auger capture and light, so a real one can be far larger. The carrier is taken to be in its band, though many oxides trap holes by themselves. A host's atom between the sites, with an empty site beside it, has sometimes just swung aside by about 1 Å, with its bonds whole. A small v is a vacancy.", "notes_with_values_in_HSE06_unless_they_name_another_method": ["Some of these results are doubtful; see the notes after them."], "band_gap_eV": {"HSE06": 7.82, "DD-r²SCAN": 10.58, "HISS": 8.97, "r²SCAN": 6.61}, "level_above_valence_band_eV": {"HSE06": 3.15, "DD-r²SCAN": 5.01, "HISS": 3.82, "r²SCAN": 2.3}, "distance_between_the_minima_u½Å": {"HSE06": 8.53, "DD-r²SCAN": 9.48, "HISS": 8.61, "r²SCAN": 8.25}, "longest_move_of_an_atom_Å": {"HSE06": 0.99, "DD-r²SCAN": 1.11, "HISS": 1.0, "r²SCAN": 0.96}, "part_of_each_relaxation_energy_from_ions_beyond_the_cell_eV": 0.33, "states": [{"charge": 1, "net_spin_μB": 2, "structure_in_HSE06": "One C lies on a 2-fold site of O, with 2 Si at 1.79 to 1.80 Å and 1 Cu at 1.90 Å. One Cu lies between the sites, with 1 C at 1.90 Å, 3 O at 2.05 to 2.11 Å and 1 Si at 2.64 Å. Those two atoms are 1.90 Å apart.", "relaxation_energy_eV": {"HSE06": 1.07, "DD-r²SCAN": 1.11, "HISS": 1.13, "r²SCAN": 1.04}, "phonon_energy_meV": {"HSE06": 15, "DD-r²SCAN": 15, "HISS": 15, "r²SCAN": 16}, "Huang_Rhys_factor": {"HSE06": 51.0, "DD-r²SCAN": 54.0, "HISS": 54.0, "r²SCAN": 48.0}}, {"charge": 0, "net_spin_μB": 1, "structure_in_HSE06": "One C lies on a 2-fold site of O, with 2 Si at 1.76 Å and 1 Cu at 1.82 Å. One Cu lies between the sites, with 1 C at 1.82 Å and 1 O at 1.94 Å. Those two atoms are 1.82 Å apart.", "relaxation_energy_eV": {"HSE06": 1.38, "DD-r²SCAN": 1.46, "HISS": 1.42, "r²SCAN": 1.35}, "phonon_energy_meV": {"HSE06": 13, "DD-r²SCAN": 12, "HISS": 13, "r²SCAN": 13}, "Huang_Rhys_factor": {"HSE06": 85.0, "DD-r²SCAN": 94.0, "HISS": 86.0, "r²SCAN": 82.0}}], "electron_capture": {"reaction": "C_O–Cu_i(+1) + e⁻ → C_O–Cu_i(0)", "centre": "attractive", "energy_released_eV": {"HSE06": 4.68, "DD-r²SCAN": 5.57, "HISS": 5.15, "r²SCAN": 4.31}, "barrier_rests_on_an_extended_curve_in": "HSE06, DD-r²SCAN, HISS and r²SCAN", "barrier_on_the_curves_eV": {"HSE06": "over 2.5", "DD-r²SCAN": "over 2.5", "HISS": "over 2.5", "r²SCAN": "over 2.5"}, "Marcus's_barrier_eV": {"HSE06": 2.43, "DD-r²SCAN": "over 2.5", "HISS": "over 2.5", "r²SCAN": 2.03}, "emitted_light_eV": {"HSE06": 3.3, "DD-r²SCAN": 4.11, "HISS": 3.73, "r²SCAN": 2.96}, "its_width_at_0_K_eV": {"HSE06": 0.53, "DD-r²SCAN": 0.53, "HISS": 0.53, "r²SCAN": 0.53}, "absorbed_light_that_frees_the_carrier_eV": {"HSE06": 5.75, "DD-r²SCAN": 6.68, "HISS": 6.28, "r²SCAN": 5.35}, "doubts_on_the_cross_section": "In HSE06 the capture releases over three times its relaxation energy, where one vibration gives far too little, and other routes usually take over. An attractive centre often captures much faster through its hydrogen-like states.", "direct_multiphonon_cross_section_at_300_K_cm²": {"HSE06": "under 1e-24", "DD-r²SCAN": "under 1e-24", "HISS": "under 1e-24", "r²SCAN": "under 1e-24"}, "in_HSE06": {"coupling_eV_per_u½Å": 0.0042, "coupling_taken_at": "C_O–Cu_i(0)", "Sommerfeld_factor_at_300_K": 25.0}}, "hole_capture": {"reaction": "C_O–Cu_i(0) + h⁺ → C_O–Cu_i(+1)", "centre": "neutral", "energy_released_eV": {"HSE06": 3.15, "DD-r²SCAN": 5.01, "HISS": 3.82, "r²SCAN": 2.3}, "barrier_rests_on_an_extended_curve_in": "DD-r²SCAN", "barrier_on_the_curves_eV": {"HSE06": "not found, as too few points count", "DD-r²SCAN": "over 2.5", "HISS": "not found, as too few points count"}, "Marcus's_barrier_eV": {"HSE06": 0.75, "DD-r²SCAN": "over 2.5", "HISS": 1.27, "r²SCAN": 0.26}, "emitted_light_eV": {"HSE06": 2.07, "DD-r²SCAN": 3.9, "HISS": 2.69, "r²SCAN": 1.26}, "its_width_at_0_K_eV": {"HSE06": 0.49, "DD-r²SCAN": 0.49, "HISS": 0.49, "r²SCAN": 0.49}, "absorbed_light_that_frees_the_carrier_eV": {"HSE06": 4.52, "DD-r²SCAN": 6.47, "HISS": 5.24, "r²SCAN": 3.65}, "direct_multiphonon_cross_section_at_300_K_cm²": {"DD-r²SCAN": "under 1e-24", "r²SCAN": 2.2e-19}, "in_HSE06": {"coupling_eV_per_u½Å": 0.0036, "coupling_taken_at": "C_O–Cu_i(+1)", "Sommerfeld_factor_at_300_K": 1.0}}, "agreement_between_methods": {"the_level_lies": {"in the gap's lower half": "HSE06, DD-r²SCAN, HISS and r²SCAN"}, "the_lower_barrier_on_the_curves_is": {"neither, within 0.05 eV or both too high": "DD-r²SCAN", "the hole's": "r²SCAN"}, "the_electron's_capture_is": {"inverted": "HSE06, DD-r²SCAN, HISS and r²SCAN"}, "the_hole's_capture_is": {"inverted": "HSE06, DD-r²SCAN, HISS and r²SCAN"}, "range_of_λ_among_the_hybrids_as_percent_of_its_mean": 5}, "atoms_in_HSE06": {"orbital_that_takes_the_carrier": "By Löwdin's projections at x = 0.44 and one k-point, which can make like atoms differ, it has 45% on Cu1 (mostly d), 36% on C1 (mostly p) and 6% on O1 (mostly p), and 0% on the half of the atoms that is furthest from the defect.", "bonds_and_near_distances_that_change_most_Å_from_+1_to_0": ["O1–Cu1 2.047 → 2.905", "O2–Cu1 2.091 → 2.671", "O3–Cu1 2.112 → 1.941", "C1–Cu1 1.902 → 1.817", "Si4–O1 1.644 → 1.598", "O2–Si3 1.644 → 1.606"], "columns": "atom | place at x = 0, in Å from the defect's middle | move to x = 1, in Å | moments at x = 0 and 1, in μB | Bader charges likewise", "nearest_atoms": ["C1 | -0.71 -0.32 0.55 | -0.08 -0.02 0.04 | 0.92 0.57 | -1.71 -1.99", "Cu1 | 0.71 0.32 -0.55 | 0.05 0.28 0.95 | 0.57 0.15 | 0.92 0.55", "Si1 | -1.93 0.40 -0.55 | 0.04 -0.05 -0.04 | 0.11 0.08 | 3.26 3.25", "Si2 | -0.20 -1.81 1.42 | -0.07 -0.04 -0.08 | 0.11 0.08 | 3.27 3.25", "O1 | -0.85 1.04 -1.67 | -0.20 -0.04 -0.17 | 0.07 0.01 | -1.61 -1.69", "O2 | 2.40 -0.75 -1.15 | 0.05 -0.03 0.02 | 0.01 0.00 | -1.64 -1.68", "O3 | 2.39 1.38 0.16 | 0.10 0.08 0.04 | 0.02 0.00 | -1.64 -1.64", "Si3 | 3.46 0.29 -0.46 | -0.02 0.00 -0.01 | 0.00 0.00 | 3.34 3.35", "Si4 | -0.29 2.43 -2.35 | -0.04 -0.09 0.01 | 0.01 0.00 | 3.34 3.34", "O4 | 1.23 2.05 2.41 | 0.07 0.15 0.02 | 0.00 0.00 | -1.68 -1.68"]}, "curves_in_HSE06": {"columns": "x | Q in u½Å | the cell's energy in eV above its own minimum, of C_O–Cu_i(+1) | of C_O–Cu_i(0). Brackets mark a point that the curve leaves out, as one charge's electrons are changing their state there or before it, and a dash one that wasn't obtained.", "points": ["-1.07 | -9.10 | 2.449 | (5.322)", "-0.76 | -6.52 | 1.373 | (3.927)", "-0.51 | -4.32 | 0.606 | 2.743", "-0.27 | -2.33 | 0.172 | 1.831", "0.00 | 0.00 | 0.000 | 1.043", "0.11 | 0.95 | 0.025 | 0.812", "0.22 | 1.90 | 0.089 | 0.622", "0.33 | 2.84 | 0.179 | 0.465", "0.44 | 3.79 | 0.278 | 0.334", "0.56 | 4.74 | 0.377 | 0.224", "0.67 | 5.69 | 0.469 | 0.133", "0.78 | 6.64 | 0.556 | 0.062", "0.89 | 7.58 | 0.643 | 0.016", "1.00 | 8.53 | 0.741 | 0.000", "1.30 | 11.11 | 1.129 | 0.141", "1.60 | 13.69 | 1.791 | 0.602", "1.90 | 16.23 | (2.749) | 1.428", "2.18 | 18.63 | – | 2.669"]}, "host_crystal": {"primitive_cell_Å": ["4.9192 0.0000 0.0000", "-2.4596 4.2602 0.0000", "0.0000 0.0000 5.4160"], "supercell_matrix": [[-2, 1, 0], [-2, -3, 0], [2, 1, 2]], "nearest_image_Å": 13, "means_over_directions_in_r²SCAN": {"optical_permittivity": 2.4, "static_permittivity": 4.5, "mean_longitudinal_optical_phonon_meV": 124}, "masses_of_one_band_and_valley_in_HSE06": {"electron": {"density_of_states": 0.49, "harmonic_mean": 0.49}, "hole": {"density_of_states": 4.2, "harmonic_mean": 3.0}}}, "notes_on_the_results": {"notes_with_values_in_HSE06_unless_they_name_another_method": ["In the search for starts C_O–Cu_i(+1) had another spin within 0.1 eV, so its spin is undecided.", "In r²SCAN the search's lowest C_O–Cu_i(+1) had a net spin of 0 μB, but that method's values here are at HSE06's spin.", "When the lowest C_O–Cu_i(0) was given a hole, it relaxed to a state 0.08 eV above the lowest C_O–Cu_i(+1).", "In HSE06, DD-r²SCAN, HISS and r²SCAN an atom moves by over 0.6 Å, so one straight vibration describes the change only roughly.", "A level that involves a strongly relaxed state can depend on the cell. "]}, "run_times": ["HSE06 relaxation and search for lower electronic states in our DFT code, 4 runs (145 atoms): 21 to 37 s each on one H100.", "HSE06 in our DFT code: both charges' relaxations, the points of both curves, and the searches for lower electronic states (145 atoms): 215 s on one H100.", "HSE06 relaxation of the perfect supercell, and band edges in the primitive cell, in our DFT code (144 atoms): 15 s on one H200.", "HSE06 electron–phonon couplings with the band edges in our DFT code (145 atoms): 133 s on one H100.", "DD-r²SCAN in our DFT code: both charges' relaxations, the points of both curves, and the searches for lower electronic states (145 atoms): 415 s on one H100.", "DD-r²SCAN relaxation of the perfect supercell, and band edges in the primitive cell, in our DFT code (144 atoms): 14 s on one H200.", "HISS in our DFT code: both charges' relaxations, the points of both curves, and the searches for lower electronic states (145 atoms): 286 s on one H100.", "HISS relaxation of the perfect supercell, and band edges in the primitive cell, in our DFT code (144 atoms): 24 s on one H200.", "r²SCAN in our DFT code: both charges' relaxations, the points of both curves, and the searches for lower electronic states (145 atoms): 861 s on 32 vCPUs (AMD EPYC 9755).", "r²SCAN relaxation of the perfect supercell, and band edges in the primitive cell, in our DFT code (144 atoms): 10 s on 32 vCPUs (AMD EPYC)."]}